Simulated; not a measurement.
{"material": "amorphous Zr₁O₁.₄₅N₀.₃₆ on monolayer WSe₂", "family": "amorphous insulators on monolayer channels", "design": {"channel": "WSe2", "host": "Zr", "guest": "Zr", "share": 0.5, "nitrogen": 0.2}, "what": "one periodic stack of amorphous Zr₁O₁.₄₅N₀.₃₆ and monolayer WSe₂, with two interfaces", "formula": "W12Zr42H8N16O64Se24", "method": "A stack is periodic, with one perfect trigonal prismatic sheet of 12 formula units between the two faces of a film of the insulator. The film was melted and quenched alone by the learned potential PET-MAD, with every mass set to 25 u, and four hydrogens on each face, which extra anions balance (two H₂O in an oxide). Restraints kept it within 21 Å, the anions apart, and each hydrogen on an anion near its face. That potential, with D3's dispersion, laid the sheet on the film and set the stack's height. Then r²SCAN+rVV10 relaxed its atoms for up to about eight steps at Γ, and r²SCAN at one other k-point lined up the sheet and the film's middle by the potentials at their atoms. The insulator's edges are medians over 6 cells of the glass alone, which PET-MAD quenched and r²SCAN relaxed. They are from PBE0 with 1/ε∞ of exact exchange, in one snapshot of PET-MAD's zero-point and 300 K vibrations. The sheet is cut from the 2H crystal, as r²SCAN+rVV10 relaxes that. Its edges are the free sheet's in HSE06, each moved as spin–orbit coupling moves r²SCAN's. The code is our DFT code, but for the crystal, the spin–orbit shifts and the glass's ε∞, which are VASP's.", "check_against_measurements": {"summary": "This method failed its check, against 20 barriers for holes by photoemission on MoS₂ and WS₂ of one or more layers. A change of insulator was 1.31 eV off (root mean square), where 0.5 was allowed and predicting no change gives 1.28. The values were 1.0 eV off, and the worst, one each of TiO₂ and ZnO, 2.5 eV. Three changes of channel on silica were 0.95 eV off, against 0.57. Six conduction edges by internal photoemission were from 0.4 eV too low to 1.4 eV too high. These figures are from before hydrogen was tethered to the anions in the melt. The channel's gap, which the barrier for electrons subtracts, is unchecked, as are the density, the permittivity and the bonds.", "properties": {}}, "caveats": ["The barriers rest on the dipoles of the film's faces, which the potential and the assumed amount of hydrogen set, and the standard errors leave that out. The potential feels no long-range field, and nothing keeps a film unpolarised. So a stack's barriers are for the film's middle, between faces whose own can differ by 2 eV. An insulator that is grown on a sheet may meet it quite differently, and its screening of the sheet's gap isn't included.", "A stack has a gap if r²SCAN gives it over 0.3 eV at its one k-point. The others are averaged in, and the mean is unsound if they are the majority.", "By our own rule, a cell is partly crystallised if its cations' strongest Bragg peak is over half a perfect crystal's. Glassy ones have 0.15 to 0.4 of it, and some lie between.", "The hybrid's gaps of these glasses can miss those of real films by about 2 eV either way. Silica's is 9.9 eV against a measured 8.9 (Afanas'ev and Stesmans, 2000).", "The quick quench leaves defects in some films, such as molecules of water, or silicon with under four anions."], "this_stack": {"electron_barrier_ev": 1.163, "hole_barrier_ev": 1.213, "r2scan_gap_at_one_k_point_ev": 2.279}, "mean_of_all_stacks": {"electron_barrier_ev": 0.966, "hole_barrier_ev": 1.41, "percent_with_a_gap": 100.0}, "partly_crystallised": false, "strongest_bragg_peak_of_the_cations": 0.377, "closest_pair_across_without_hydrogen": {"atoms": "Se–O", "angstrom": 3.15}, "hydrogens_on_no_anion": 0, "oxygens_with_two_or_more_hydrogens": 0, "quench_ps": 14.1, "structure_from_learned_potential": {"lattice_angstrom": [[11.424, 0.0, 0.0], [-5.712, 9.894, 0.0], [0.0, 0.0, 22.863]], "sites_fractional": [["W", 0.1572, 0.6675, 0.0629], ["Se", 0.825, 0.3356, 0.9897], ["Se", 0.8249, 0.3341, 0.1348], ["W", 0.3249, 0.002, 0.0635], ["Se", 0.9917, 0.6687, 0.9904], ["Se", 0.9919, 0.6674, 0.1366], ["W", 0.1581, 0.1681, 0.0636], ["Se", 0.8281, 0.8375, 0.9919], ["Se", 0.8246, 0.8358, 0.1358], ["W", 0.3242, 0.5006, 0.0622], ["Se", 0.9916, 0.1676, 0.9903], ["Se", 0.991, 0.1689, 0.1357], ["W", 0.4916, 0.8352, 0.0623], ["Se", 0.158, 0.5016, 0.9894], ["Se", 0.1572, 0.4994, 0.1343], ["W", 0.4914, 0.3341, 0.0629], ["Se", 0.1583, 0.001, 0.9909], ["Se", 0.1589, 0.0023, 0.1366], ["W", 0.6586, 0.668, 0.0631], ["Se", 0.3247, 0.3337, 0.9904], ["Se", 0.3257, 0.3356, 0.1354], ["W", 0.8245, 0.003, 0.0632], ["Se", 0.4921, 0.668, 0.9899], ["Se", 0.4902, 0.6678, 0.1344], ["W", 0.6575, 0.1681, 0.062], ["Se", 0.3243, 0.8352, 0.9913], ["Se", 0.325, 0.8342, 0.1356], ["W", 0.8261, 0.5022, 0.0631], ["Se", 0.4906, 0.1677, 0.9897], ["Se", 0.4922, 0.1686, 0.1355], ["W", 0.9932, 0.8346, 0.0641], ["Se", 0.6585, 0.5, 0.991], ["Se", 0.6581, 0.5013, 0.1356], ["W", 0.9913, 0.3343, 0.0621], ["Se", 0.6584, 0.0017, 0.9893], ["Se", 0.6562, 0.0017, 0.1343], ["Zr", 0.6288, 0.9229, 0.5442], ["O", 0.4786, 0.21, 0.422], ["N", 0.3067, 0.8211, 0.8439], ["Zr", 0.7298, 0.0806, 0.7922], ["Zr", 0.881, 0.8276, 0.8143], ["O", 0.1658, 0.8514, 0.3314], ["Zr", 0.6912, 0.1094, 0.6564], ["Zr", 0.4206, 0.9922, 0.7809], ["N", 0.2318, 0.5855, 0.2729], ["O", 0.7634, 0.0838, 0.4744], ["Zr", 0.8593, 0.6677, 0.6863], ["O", 0.8979, 0.664, 0.4536], ["Zr", 0.9271, 0.2513, 0.5473], ["O", 0.6456, 0.6871, 0.2591], ["O", 0.0952, 0.619, 0.4885], ["O", 0.5869, 0.5997, 0.4404], ["Zr", 0.3493, 0.4962, 0.7149], ["O", 0.2057, 0.3015, 0.7461], ["N", 0.3607, 0.1345, 0.7464], ["O", 0.674, 0.2619, 0.2677], ["O", 0.5653, 0.2713, 0.5228], ["O", 0.976, 0.9465, 0.3099], ["O", 0.7151, 0.6828, 0.8743], ["O", 0.566, 0.0756, 0.3548], ["Zr", 0.7694, 0.8755, 0.3022], ["O", 0.2701, 0.6084, 0.678], ["O", 0.2986, 0.5382, 0.7937], ["O", 0.1016, 0.2184, 0.378], ["O", 0.1794, 0.6957, 0.6055], ["O", 0.585, 0.7747, 0.3491], ["O", 0.2159, 0.2644, 0.2727], ["O", 0.5896, 0.8936, 0.6344], ["O", 0.7442, 0.4336, 0.8179], ["O", 0.8477, 0.3025, 0.622], ["O", 0.0335, 0.818, 0.6442], ["Zr", 0.729, 0.3838, 0.585], ["Zr", 0.3303, 0.9947, 0.3973], ["O", 0.8273, 0.0559, 0.5868], ["O", 0.2395, 0.8364, 0.7325], ["Zr", 0.1089, 0.7059, 0.7996], ["N", 0.6808, 0.4971, 0.654], ["O", 0.1641, 0.251, 0.8562], ["O", 0.6187, 0.4386, 0.3852], ["O", 0.92, 0.5545, 0.6054], ["Zr", 0.6806, 0.8362, 0.7137], ["O", 0.4676, 0.3546, 0.864], ["O", 0.505, 0.4002, 0.2886], ["Zr", 0.048, 0.7228, 0.5543], ["Zr", 0.9542, 0.4731, 0.4343], ["N", 0.7783, 0.7854, 0.6518], ["O", 0.0342, 0.3994, 0.722], ["Zr", 0.225, 0.2676, 0.5853], ["O", 0.4197, 0.8515, 0.5633], ["O", 0.7576, 0.9161, 0.8021], ["O", 0.0433, 0.1333, 0.5138], ["O", 0.3352, 0.9753, 0.6351], ["O", 0.3525, 0.1237, 0.3236], ["Zr", 0.3318, 0.2642, 0.8015], ["Zr", 0.5519, 0.2685, 0.3372], ["O", 0.0311, 0.923, 0.7534], ["Zr", 0.3684, 0.8148, 0.6563], ["O", 0.7863, 0.03, 0.3658], ["Zr", 0.5554, 0.9037, 0.3958], ["Zr", 0.5235, 0.3983, 0.4698], ["Zr", 0.8705, 0.3984, 0.7727], ["N", 0.1231, 0.0971, 0.6372], ["O", 0.2959, 0.1399, 0.5458], ["O", 0.9876, 0.6103, 0.3622], ["Zr", 0.2313, 0.4233, 0.4435], ["O", 0.5219, 0.6587, 0.6832], ["Zr", 0.7753, 0.1673, 0.3076], ["O", 0.5778, 0.0707, 0.8368], ["O", 0.0149, 0.3192, 0.4605], ["O", 0.5329, 0.8145, 0.4712], ["O", 0.0502, 0.516, 0.8267], ["Zr", 0.0712, 0.4951, 0.6418], ["O", 0.7981, 0.0455, 0.7057], ["Zr", 0.6637, 0.2017, 0.4628], ["Zr", 0.1297, 0.0038, 0.4984], ["O", 0.7259, 0.2255, 0.7341], ["Zr", 0.3131, 0.7556, 0.4883], ["Zr", 0.9365, 0.1007, 0.4314], ["O", 0.7759, 0.3026, 0.3891], ["N", 0.8287, 0.3612, 0.507], ["N", 0.4002, 0.3996, 0.6325], ["O", 0.8791, 0.9005, 0.4351], ["O", 0.9639, 0.5914, 0.7331], ["N", 0.1511, 0.0051, 0.4095], ["N", 0.7579, 0.6844, 0.7613], ["O", 0.6261, 0.1001, 0.5637], ["Zr", 0.1148, 0.3761, 0.8021], ["Zr", 0.9747, 0.7862, 0.3756], ["O", 0.3517, 0.4673, 0.368], ["Zr", 0.6024, 0.6048, 0.6123], ["O", 0.6721, 0.765, 0.5495], ["N", 0.1081, 0.3693, 0.5888], ["O", 0.336, 0.3527, 0.4909], ["Zr", 0.1785, 0.9833, 0.6919], ["Zr", 0.1663, 0.3942, 0.3084], ["O", 0.4787, 0.0107, 0.4679], ["O", 0.7476, 0.0124, 0.2566], ["O", 0.783, 0.7103, 0.3474], ["Zr", 0.5663, 0.575, 0.3483], ["O", 0.8992, 0.2514, 0.8189], ["O", 0.0078, 0.7629, 0.8469], ["Zr", 0.4126, 0.0502, 0.5542], ["N", 0.3413, 0.8079, 0.395], ["O", 0.3047, 0.5772, 0.4923], ["O", 0.9641, 0.2957, 0.2949], ["O", 0.5807, 0.2266, 0.6388], ["O", 0.1332, 0.4986, 0.383], ["Zr", 0.9324, 0.9506, 0.6078], ["Zr", 0.7683, 0.724, 0.4826], ["N", 0.528, 0.942, 0.7287], ["N", 0.4811, 0.4284, 0.7546], ["Zr", 0.4961, 0.3213, 0.6829], ["Zr", 0.1858, 0.6821, 0.3378], ["O", 0.6628, 0.5269, 0.5356], ["Zr", 0.6264, 0.5085, 0.8216], ["Zr", 0.162, 0.1051, 0.3261], ["N", 0.9588, 0.8479, 0.5398], ["N", 0.2278, 0.8906, 0.5079], ["H", 0.266, 0.6192, 0.2318], ["H", 0.7122, 0.3267, 0.2362], ["H", 0.4145, 0.3586, 0.2715], ["H", 0.5808, 0.6777, 0.2296], ["H", 0.1696, 0.2545, 0.8983], ["H", 0.7048, 0.6898, 0.9158], ["H", 0.3082, 0.8483, 0.8865], ["H", 0.3576, 0.7687, 0.8435]]}, "structure_after_r2scan": {"lattice_angstrom": [[11.424, 0.0, 0.0], [-5.712, 9.894, 0.0], [0.0, 0.0, 22.863]], "sites_fractional": [["W", 0.1194, 0.6955, 0.0655], ["Se", 0.7868, 0.363, 0.9922], ["Se", 0.7884, 0.3636, 0.1373], ["W", 0.2879, 0.0307, 0.0664], ["Se", 0.9537, 0.6965, 0.9924], ["Se", 0.9542, 0.6961, 0.1395], ["W", 0.1197, 0.1962, 0.0662], ["Se", 0.7886, 0.8646, 0.9937], ["Se", 0.7883, 0.8639, 0.1387], ["W", 0.2867, 0.5304, 0.0653], ["Se", 0.9539, 0.1957, 0.9922], ["Se", 0.9536, 0.197, 0.1392], ["W", 0.4551, 0.8641, 0.0657], ["Se", 0.1208, 0.5302, 0.9915], ["Se", 0.1189, 0.5286, 0.138], ["W", 0.4531, 0.361, 0.0662], ["Se", 0.1211, 0.0298, 0.9932], ["Se", 0.1209, 0.0303, 0.1396], ["W", 0.6209, 0.6957, 0.0661], ["Se", 0.2872, 0.363, 0.9932], ["Se", 0.287, 0.3643, 0.1387], ["W", 0.7872, 0.0311, 0.0661], ["Se", 0.455, 0.6971, 0.9926], ["Se", 0.4541, 0.6967, 0.1384], ["W", 0.6191, 0.1955, 0.0654], ["Se", 0.2872, 0.8638, 0.9935], ["Se", 0.287, 0.8623, 0.1389], ["W", 0.788, 0.5308, 0.0657], ["Se", 0.4529, 0.1954, 0.9924], ["Se", 0.4542, 0.1961, 0.1398], ["W", 0.9551, 0.8628, 0.0662], ["Se", 0.6186, 0.5266, 0.994], ["Se", 0.6204, 0.5284, 0.139], ["W", 0.9548, 0.3627, 0.0648], ["Se", 0.6207, 0.0302, 0.9922], ["Se", 0.6203, 0.0305, 0.139], ["Zr", 0.6404, 0.9166, 0.5442], ["O", 0.4792, 0.1968, 0.4222], ["N", 0.3145, 0.8085, 0.8402], ["Zr", 0.7465, 0.079, 0.791], ["Zr", 0.8904, 0.8166, 0.8149], ["O", 0.1732, 0.8422, 0.3359], ["Zr", 0.7076, 0.1039, 0.6558], ["Zr", 0.4369, 0.9856, 0.7809], ["N", 0.2432, 0.5776, 0.273], ["O", 0.7783, 0.0768, 0.4744], ["Zr", 0.878, 0.6705, 0.6867], ["O", 0.9044, 0.6545, 0.4521], ["Zr", 0.9376, 0.2418, 0.5456], ["O", 0.637, 0.6798, 0.2588], ["O", 0.1054, 0.6134, 0.4848], ["O", 0.5955, 0.5876, 0.4398], ["Zr", 0.3626, 0.4922, 0.7145], ["O", 0.2179, 0.2997, 0.7451], ["N", 0.3682, 0.1247, 0.7466], ["O", 0.6783, 0.2506, 0.2688], ["O", 0.579, 0.2636, 0.5212], ["O", 0.9816, 0.9352, 0.3096], ["O", 0.7305, 0.6804, 0.8744], ["O", 0.5743, 0.068, 0.3564], ["Zr", 0.7742, 0.865, 0.3036], ["O", 0.2841, 0.603, 0.6743], ["O", 0.3137, 0.537, 0.7926], ["O", 0.109, 0.2111, 0.3763], ["O", 0.1962, 0.6875, 0.5978], ["O", 0.5964, 0.765, 0.3531], ["O", 0.2244, 0.2548, 0.2721], ["O", 0.6023, 0.8871, 0.6344], ["O", 0.7489, 0.4255, 0.8151], ["O", 0.8635, 0.2991, 0.6206], ["O", 0.0503, 0.8091, 0.6385], ["Zr", 0.7423, 0.377, 0.5836], ["Zr", 0.3327, 0.9808, 0.4007], ["O", 0.8383, 0.0505, 0.5874], ["O", 0.2609, 0.829, 0.7285], ["Zr", 0.1138, 0.7116, 0.7964], ["N", 0.6958, 0.4935, 0.6546], ["O", 0.1708, 0.2446, 0.8537], ["O", 0.6238, 0.4248, 0.3846], ["O", 0.933, 0.5495, 0.6024], ["Zr", 0.6963, 0.8317, 0.7143], ["O", 0.4734, 0.351, 0.8646], ["O", 0.5095, 0.3873, 0.2879], ["Zr", 0.0568, 0.7133, 0.5511], ["Zr", 0.9649, 0.4622, 0.4321], ["N", 0.796, 0.7851, 0.6521], ["O", 0.0484, 0.3967, 0.7203], ["Zr", 0.2399, 0.2641, 0.5864], ["O", 0.4347, 0.8491, 0.563], ["O", 0.7821, 0.9186, 0.8016], ["O", 0.046, 0.1188, 0.5137], ["O", 0.3474, 0.969, 0.6329], ["O", 0.355, 0.1084, 0.3243], ["Zr", 0.3397, 0.2577, 0.801], ["Zr", 0.5519, 0.2533, 0.337], ["O", 0.0409, 0.8663, 0.7497], ["Zr", 0.3827, 0.8082, 0.6554], ["O", 0.7956, 0.024, 0.365], ["Zr", 0.5618, 0.8942, 0.3971], ["Zr", 0.531, 0.387, 0.4693], ["Zr", 0.8825, 0.3969, 0.7719], ["N", 0.1354, 0.0873, 0.6364], ["O", 0.3133, 0.1368, 0.5471], ["O", 0.9948, 0.5989, 0.3611], ["Zr", 0.2395, 0.4116, 0.4419], ["O", 0.5363, 0.6554, 0.6832], ["Zr", 0.7826, 0.1578, 0.3063], ["O", 0.593, 0.0637, 0.8366], ["O", 0.0263, 0.3092, 0.4596], ["O", 0.5428, 0.8041, 0.472], ["O", 0.0637, 0.5203, 0.8227], ["Zr", 0.0841, 0.4892, 0.6392], ["O", 0.8154, 0.0414, 0.7052], ["Zr", 0.6773, 0.1942, 0.4609], ["Zr", 0.1464, 0.0019, 0.4997], ["O", 0.7429, 0.223, 0.7325], ["Zr", 0.323, 0.7432, 0.4906], ["Zr", 0.9465, 0.0867, 0.43], ["O", 0.7903, 0.294, 0.3882], ["N", 0.8409, 0.3532, 0.5058], ["N", 0.4151, 0.3949, 0.633], ["O", 0.8731, 0.8812, 0.4301], ["O", 0.9758, 0.5846, 0.7298], ["N", 0.1536, 0.0023, 0.4108], ["N", 0.7637, 0.6789, 0.761], ["O", 0.6428, 0.0965, 0.5634], ["Zr", 0.1265, 0.3769, 0.8004], ["Zr", 0.9764, 0.7725, 0.3749], ["O", 0.3598, 0.4569, 0.3673], ["Zr", 0.6159, 0.5978, 0.6132], ["O", 0.6867, 0.7609, 0.5506], ["N", 0.121, 0.3608, 0.5878], ["O", 0.3426, 0.3413, 0.4907], ["Zr", 0.1951, 0.9698, 0.6877], ["Zr", 0.1712, 0.3819, 0.3063], ["O", 0.4975, 0.0045, 0.4678], ["O", 0.7494, 0.9995, 0.2565], ["O", 0.7885, 0.6931, 0.341], ["Zr", 0.5727, 0.5628, 0.3473], ["O", 0.9127, 0.2528, 0.8185], ["O", 0.0162, 0.757, 0.8526], ["Zr", 0.4304, 0.0476, 0.5527], ["N", 0.3489, 0.7969, 0.3966], ["O", 0.311, 0.5644, 0.4918], ["O", 0.9706, 0.286, 0.2905], ["O", 0.5942, 0.2211, 0.6377], ["O", 0.1402, 0.4871, 0.3811], ["Zr", 0.9445, 0.9457, 0.6048], ["Zr", 0.7747, 0.7131, 0.4828], ["N", 0.5482, 0.9436, 0.7278], ["N", 0.4912, 0.4208, 0.7542], ["Zr", 0.5116, 0.316, 0.6833], ["Zr", 0.1943, 0.6729, 0.3383], ["O", 0.6726, 0.5182, 0.5354], ["Zr", 0.633, 0.5014, 0.8225], ["Zr", 0.168, 0.0936, 0.3258], ["N", 0.9709, 0.8414, 0.5366], ["N", 0.2456, 0.8901, 0.5022], ["H", 0.2976, 0.6187, 0.236], ["H", 0.7157, 0.3176, 0.238], ["H", 0.419, 0.3474, 0.2708], ["H", 0.5653, 0.6814, 0.237], ["H", 0.18, 0.2514, 0.8957], ["H", 0.7301, 0.6886, 0.9162], ["H", 0.3203, 0.8243, 0.8841], ["H", 0.35, 0.743, 0.833]]}, "definitions": "The barrier for holes is the channel's valence edge less the insulator's, and that for electrons is the insulator's conduction edge less the channel's. By our own rule, the glass's valence edge passes over one filled level for every 20 anions, which in oxides usually puts it 0.2 to 0.7 eV under the highest, and with nitrogen can put it further. Its conduction edge passes over up to as many empty levels that are spread over fewer than ten atoms.", "run_times": ["r²SCAN and HSE06 on the channel in our DFT code, 2 runs (3 to 12 atoms): 24 to 45 s each on 16 vCPUs (AMD EPYC, Intel Xeon).", "melt, quench and vibrations of the glass with PET-MAD, 6 runs (101 atoms): 2,112 to 2,162 s each on 4 vCPUs (AMD EPYC).", "r²SCAN relaxation of the glass in our DFT code, 6 runs (101 atoms): 88 to 740 s each on 16 vCPUs (AMD EPYC).", "levels of the glass in our DFT code, once with HSE06 and twice with dielectric-dependent PBE0, 6 runs (101 atoms): 194 to 850 s each on 16 vCPUs (AMD EPYC, Intel Xeon).", "melt and quench of the film with PET-MAD, 16 runs (130 atoms): 825 to 1,561 s each on 4 vCPUs (Intel Xeon).", "relaxation of the sheet on the film with PET-MAD and D3, 16 runs (166 atoms): 211 to 730 s each on 4 vCPUs (AMD EPYC, Intel Xeon).", "r²SCAN+rVV10 relaxation of the stack in our DFT code, 16 runs (166 atoms): 84 to 163 s each on 16 vCPUs (AMD EPYC)."]}